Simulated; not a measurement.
{"formula": "MoAlB", "space_group": "Cmcm", "property": "orbital make-up of the electronic states", "method": {"name": "r²SCAN, with Löwdin's projections of the states", "program": "our DFT code", "known_error": "In our tests on 61 crystals, our DFT code and VASP agreed within 0.05 eV on a centre and 1 point on a share nine times in ten, but another choice of orbitals often changes a share by 10 to 60% of itself, and typically moves a centre by 0.1 eV, or by 0.3 for an early metal's d and 0.7 for a metal's p."}, "notes": ["Our DFT code projects the states on free atoms' orbitals, made orthogonal by Löwdin's method, and our own script averages over energy, so counts and shares are approximate.", "A shell's centre is the mean energy of the middle 80% of its filled states, over all its element's atoms, and its marks are the means around their 10% and 90% points. Its count includes its share of the bonds, so a formally empty shell has one too.", "Energies are from the Fermi level, and states are counted down to −17 eV. A shell may have gaps between its marks, so its centre is a mean and needn't be a level. Weight in a distant band can pull a mark far out, and the centre too.", "Densities of states are of both spins, and are converged to about 5%, except beside narrow peaks and in dips. Those at the Fermi level are averaged over about 0.1 eV, so beside a steep edge they take in its tail.", "The rest of the states lies in shells that aren't named, such as most elements' outer s, or in no orbital, as between the atoms. Most metals' empty p shells aren't projected on, so their neighbours' counts and shares take in part of that weight."], "structure": {"cell": {"a": 3.204, "b": 13.965, "c": 3.098}, "sites": [["Mo", "4c", 0, 0.0893, 0.25], ["Al", "4c", 0, 0.3013, 0.25], ["B", "4c", 0, 0.4664, 0.25]], "relaxed_in": "r²SCAN", "starting_structure": "a measured one from the Crystallography Open Database"}, "values": {"filled_shells": {"Mo 4d": {"electrons_per_atom": 5.4, "centre_eV": -3.4, "lower_mark_eV": -7.5, "upper_mark_eV": -1.0}, "Al 3p": {"electrons_per_atom": 2.1, "centre_eV": -4.56, "lower_mark_eV": -9.0, "upper_mark_eV": -1.6}, "B 2p": {"electrons_per_atom": 2.4, "centre_eV": -5.72, "lower_mark_eV": -9.8, "upper_mark_eV": -2.8}}, "states_at_the_fermi_level_per_eV_per_atom": 0.22, "mean_states_per_eV_per_atom_in_ranges_from_the_fermi_level": {"−1.5 to 0 eV": 0.3, "−0.3 to 0 eV": 0.15, "0 to 0.3 eV": 0.23, "0 to 1.5 eV": 0.34}, "shares_at_the_fermi_level_percent": {"Mo 4d": 80, "Al 3p": 10, "B 2p": 6, "the rest": 4}, "states_at_the_fermi_level_per_eV_per_atom_of_its_element": {"Mo 4d": 0.52, "Al 3p": 0.065, "B 2p": 0.041}}, "ground_state": {"method": "r²SCAN", "program": "our DFT code", "energy_above_hull_meV_per_atom": 0, "magnetic_order": "none"}, "notes_on_the_results": {"notes": ["Within 1.5 eV of the Fermi level the density of states, per eV and atom and averaged over about 0.1 eV, is highest (0.75) at −1.45 eV. It stays above half of that from −1.98 to −1.18 eV. Within 1.5 eV of the Fermi level it is lowest (0.14) at −0.15 eV."]}, "run_times": {"this_property": ["Our DFT code, r²SCAN single point with density of states (6 atoms, 11×11×11 k-mesh, 21×21×21 k-mesh for the density of states): 17 s on 16 vCPUs (AMD EPYC)."]}}